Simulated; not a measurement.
{"formula": "Ba2NdUO6", "space_group": "C2/m", "property": "band gap", "method": {"name": "HSE06, without phonons or spin–orbit coupling", "program": "our DFT code", "known_error": "We have no test on such magnets, and in our tests on four magnetic dioxides of actinides HSE06 missed the measured gap by 0.3 eV on average."}, "notes": ["Whether the gap is direct is judged in the zone of the magnetic cell, which is twice as large as the crystal's primitive cell and folds its bands.", "Real 4f levels can lie within the gap, and absorb light below it.", "Spin–orbit coupling, which is left out, splits a partly filled f shell, and may change this gap markedly.", "The remaining notes are on the crystal's structure and ground state.", "Nd is calculated as trivalent, with its 4f electrons held in the core, so their moment and levels are left out. Its PAW file is pslibrary's, regenerated with an added f projector that was set by agreement with VASP.", "The ground state's moments on uranium are the spins alone, without the orbital moments that spin–orbit coupling brings. The real moments on uranium, and their order, may be quite different, or they may vanish.", "The ground state's band edges weren't searched for again with spin–orbit coupling, so its gap with that may be too wide. VASP's runs for spin–orbit coupling didn't start from the ground state's filling of the orbitals, and with a U they may have ended in others.", "The ground state's values with spin–orbit coupling are our DFT code's without it, plus the changes that VASP finds in r²SCAN+U, since our DFT code can't add it with our PAW files that hold 4f electrons in the core.", "r²SCAN+U can choose the wrong magnetic order, or give one to a crystal that really has none."], "caution": "The crystal's structure or ground state is in some doubt; see the notes after the results.", "values": {"band_gap_eV": 3.9, "gap_type": "direct", "least_direct_gap_eV": 3.9, "band_gap_with_spin_orbit_eV": null, "sizes_of_the_largest_moments_within_atomic_spheres_μB": {"U": 0.88}}, "structure": {"cell": {"a": 10.79, "b": 6.247, "c": 6.302, "beta": 125.38}, "sites": [["Ba", "4i", 0.249, 0, 0.7378], ["Nd", "2a", 0, 0, 0], ["U", "2d", 0, 0.5, 0.5], ["O", "4i", 0.2629, 0, 0.1746], ["O", "8j", 0.0499, 0.2594, 0.3127]], "relaxed_in": "r²SCAN+U (U = 1 eV on uranium)", "starting_structure": "a calculated one from the Open Quantum Materials Database"}, "ground_state": {"method": "r²SCAN+U", "program": "our DFT code", "energy_above_hull_meV_per_atom": 0, "band_gap_eV": 2.71, "band_gap_with_spin_orbit_eV": 2.48, "magnetic_order_without_4f_moments": "antiferromagnetic", "kind_of_order_is_decided_in_this_method": false}, "notes_on_the_results": {"notes": ["HSE06 with spin–orbit coupling isn't set up here for magnets. The change that the coupling makes in VASP's r²SCAN+U would leave a gap of 3.67 eV, but what it does to this partly filled shell there needn't hold in HSE06.", "The remaining notes are on the crystal's structure and ground state.", "Learned potentials relaxed some other structures of this formula and put them higher, and DFT didn't calculate them, so one may still be lower.", "The magnetic order is undecided, since the lowest states are too close to rank with confidence.", "The gap depends on the order: in r²SCAN+U and on the same k-points, another state, with a net moment of 1.0 μB per formula unit, has a gap that is 0.08 eV narrower."]}, "run_times": {"this_property": ["Our DFT code, HSE06 single point with band energies, 2 runs (20 atoms, 24 k-points, bands at 4 k-points, spin-polarised): 3.6 to 7.2 min each on 16 vCPUs.", "Our DFT code, PBEsol+U single point, 2 runs (20 atoms, 9 k-points, spin-polarised): 19 to 23 s each on 4 vCPUs (Intel Xeon).", "Our DFT code, PBEsol+U search for the lowest filling of the orbitals (20 atoms, 9 k-points, spin-polarised, light settings): 40 s on 4 vCPUs (Intel Xeon).", "Together these used 3.0 vCPU-hours."]}}